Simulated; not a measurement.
{"formula": "Sr(OH)2", "space_group": "Pnma", "property": "relaxed structure and ground state", "method": {"name": "r²SCAN+D3", "program": "dft", "in_general": "The crystal is relaxed with density functional theory in a plane-wave PAW code, using r²SCAN+D3, with spin. That is r²SCAN, a meta-GGA functional, with the D3(BJ) correction for dispersion forces. DFT starts from a learned potential's guess (PET-MAD or PET-OMat) where that lies near the starting structure, and from the starting structure too where the guess goes far. A few collinear magnetic orders are tried wherever a moment survives, and the relaxation keeps the starting symmetry unless such an order lowers it. All this is at 0 K, for perfectly ordered crystals, without zero-point energy, spin–orbit coupling or a Hubbard U. D3 adds an attraction between pairs of atoms, whose strength goes by their elements and their numbers of neighbours. It is used with Becke–Johnson damping and without its three-body term. D4 has one, but its pair terms differ too, since they depend on charges and have other fitted numbers. In the binding between layers, chains or molecules, that difference outweighed the triples in about half of 38 crystals that we compared. For some elements the pairs' strength can change abruptly with the number of neighbours, which put steps of up to 75 meV per atom in the energies of their measured crystals as we scaled the cells. Such steps turned up with Cr, Mn, Fe, Co, Ni, Ge, Mo, Tc, Ru, Pd, In, Sn, W, Re, Tl and Pb, though seldom with some of them."}, "structure": {"cell": {"a": 9.764, "b": 3.891, "c": 6.011}, "sites": [["Sr", "4c", 0.1603, 0.25, 0.1029], ["O", "4c", 0.3757, 0.25, 0.8724], ["O", "4c", 0.3933, 0.25, 0.3466], ["H", "4c", 0.4095, 0.25, 0.187], ["H", "4c", 0.4743, 0.25, 0.872]], "relaxed_in": "r²SCAN+D3", "starting_structure": "a calculated one from the Materials Project", "before_relaxation": {"space_group": "Pnma", "cell": {"a": 9.838, "b": 3.913, "c": 6.011}, "sites": [["Sr", "4c", 0.1595, 0.25, 0.1024], ["O", "4c", 0.3752, 0.25, 0.8731], ["O", "4c", 0.3937, 0.25, 0.3457], ["H", "4c", 0.4079, 0.25, 0.1849], ["H", "4c", 0.4735, 0.25, 0.8713]]}}, "values": {"volume_Å3_per_atom": 11.42, "density_g_per_cm3": 3.54, "formation_energy_eV_per_atom": -2.013, "band_gap_eV": 4.86, "least_direct_gap_eV": 5.02, "magnetic_order": "none"}, "notes_on_the_results": {"notes": ["Relaxed Sr(OH)₂: space group Pnma, 20 atoms in the primitive cell, 11.42 Å³ per atom, 3.54 g/cm³", "Neighbours: Sr has 7 O at 2.52 to 2.71 Å. O1 has 1 H at 0.96 Å and 3 Sr (1 at 2.52 and 2 at 2.56 Å). O2 has 1 H at 0.97 Å and 4 Sr (2 at 2.54, 1 at 2.63 and 1 at 2.71 Å). H1 has 1 O at 0.97 Å, and faces 1 O at 1.92 Å (O–H···O 161°). H2 has 1 O at 0.96 Å, and faces 2 O at 2.68 Å (O–H···O 119°). The shortest Sr–Sr distance is 3.89 Å.", "Formation energy: −2.013 eV per atom, from fcc Sr (space group Fm-3m, ferromagnetic in r²SCAN+D3, unlike the real metal; the moments lower it by about 8 meV per atom), O₂ molecules and H₂ molecules.", "Magnetism: no moments survive from a start with parallel spins.", "Band gap (r²SCAN+D3): 4.86 eV, indirect, from the zone-boundary point k = (0, 0, 0.5) to Γ. The least direct gap is 5.02 eV, at Γ. Here k is in the reciprocal axes of the conventional cell."]}, "run_times": {"this_calculation": ["r²SCAN+D3 single point, 2 runs (20 atoms): 7 s (40 k-points, spin-polarised) and 8 s (168 k-points) on 4 vCPUs (AMD EPYC).", "r²SCAN+D3 relaxation (20 atoms, 40 k-points, 7 steps): 8 s on 4 vCPUs (AMD EPYC).", "r²SCAN+D3 single point with band energies (20 atoms, 40 k-points, bands at 84 k-points): 9 s on 16 vCPUs (Intel Xeon).", "r²SCAN+D3 single point with band energies, 2 runs (20 atoms, 40 k-points): 5 s (bands at 7 k-points) and 6 s (bands at 15 k-points) on 4 vCPUs (AMD EPYC).", "s-dftd3, D3 dispersion energies at several volumes (20 atoms): 1 s on 4 vCPUs (AMD EPYC).", "Together these used 4.7 vCPU-minutes."]}}